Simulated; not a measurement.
{"formula": "EuMg2", "space_group": "P6_3/mmc", "property": "Mössbauer parameters", "of": {"nucleus": "151Eu"}, "method": {"name": "r²SCAN", "program": "dft", "known_error": "In our tests its isomer shifts missed 26 measured ones by 1.3 mm/s on average, of a range of 14."}, "notes": ["The parameters are for atoms at rest. Velocities are for the γ ray of 21.54 keV. The coupling is eQVzz, for the ground level's tabulated quadrupole moment Q of +903 mb (Stone, IAEA, INDC(NDS)-0833, 2021).", "The isomer shift is against EuF₃, from the density at the nucleus by a straight line that is fitted to the measured shifts of 26 sites. It spreads the shifts of Eu(II) about half as widely again as they are measured. For Eu(III) it has held only in oxides and a fluoride. Beside Cl and Br, r²SCAN left that ion partly divalent, and its shift 4 mm/s too low. We haven't compared this nucleus's calculated couplings with measured ones.", "Spin–orbit coupling is left out, which can move the gradients at and beside Eu. In our tests it moved some heavy elements' by next to nothing, and Bi's in Bi₂Se₃ by over half.", "The gradients are those of the magnetic state, whose order, uneven filling of the orbitals or slight distortion can give a site a gradient or an asymmetry that the structure's symmetry forbids.", "In a metal, Eu that is really trivalent or of intermediate valence can come out too nearly divalent, with a shift that is several mm/s too low.", "The remaining notes are on the crystal's structure and ground state.", "r²SCAN puts Eu's filled 4f levels too high, which narrows the gap of a compound of divalent Eu or closes it, and its volume can be 5% too small.", "r²SCAN can choose the wrong magnetic order in a metal."], "caution": "The crystal's structure or ground state is in some doubt; see the notes after the results.", "values": {"sites": {"Eu": {"isomer_shift_mm_per_s": -7.5, "quadrupole_coupling_mm_per_s": 2.95, "Vzz_1e21_V_per_m2": 2.34, "asymmetry": 0.45, "Vzz_axis": "towards a neighbouring Eu"}}}, "structure": {"cell": {"a": 6.296, "c": 10.198}, "sites": [["Eu", "4f", "1/3", "2/3", 0.0593], ["Mg", "2a", 0, 0, 0], ["Mg", "6h", 0.8331, 0.6662, 0.25]], "relaxed_in": "r²SCAN", "starting_structure": "a measured one from the Crystallography Open Database"}, "ground_state": {"method": "r²SCAN", "program": "dft", "energy_above_hull_meV_per_atom": 0, "magnetic_order": "antiferromagnetic"}, "notes_on_the_results": {"notes": ["No hyperfine field is given, since in our tests at Eu and Gd its contact part was 3 to 8 times the whole measured field.", "The remaining notes are on the crystal's structure and ground state.", "In its magnetic order, a distortion strains the crystal by up to 0.2% and shifts atoms by up to 0.02 Å, which is averaged out in the structure that is given."]}, "run_times": {"this_property": ["r²SCAN single point with electric field gradients, 2 runs (24 atoms, spin-polarised): 66 s (144 k-points) and 1.7 min (280 k-points) on 16 vCPUs (AMD EPYC)."]}}